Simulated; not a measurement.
{"formula": "La2Al3Si4", "space_group": "Cmce", "property": "plasma frequency and Fermi velocity", "method": {"name": "r²SCAN", "program": "The DFT code and BoltzTraP2 26.3.1", "known_error": "In our tests on 28 metals, its plasma frequencies missed the measured ones by 13% in the median and were mostly too high, most of all in the magnets Fe and FeSn, at 1.7 and 2.6 times the measured."}, "notes": ["BoltzTraP2 interpolated the bands from 1818 irreducible k-points. The sums over the Fermi surface are at 300 K, without spin–orbit coupling. The plasma frequency is Drude's, unscreened. All electrons are taken to have one mean free path λ, which isn't calculated. Correlations that make electrons heavier are left out."], "values": {"plasma_frequency_eV": 3.18, "rms_fermi_velocity_1e5_m_per_s": 4.92, "resistivity_times_mean_free_path_1e-16_ohm_m2": 27.6, "lowest_plasma_frequency_eV": 1.98, "highest_plasma_frequency_eV": 4.48, "resistivity_times_mean_free_path_along_best_axis_1e-16_ohm_m2": 17.1, "resistivity_times_mean_free_path_along_worst_axis_1e-16_ohm_m2": 48.4}, "structure": {"cell": {"a": 6.027, "b": 15.046, "c": 7.869}, "sites": [["La", "8f", 0, 0.1127, 0.4152], ["Al", "4a", 0, 0, 0], ["Al", "8e", 0.25, 0.2831, 0.25], ["Si", "8e", 0.25, 0.4486, 0.25], ["Si", "8f", 0, 0.1882, 0.0496]], "relaxed_in": "r²SCAN", "starting_structure": "a calculated one from the Open Quantum Materials Database"}, "ground_state": {"method": "r²SCAN", "program": "dft", "energy_above_hull_meV_per_atom": 78, "magnetic_order": "none"}, "notes_on_the_results": {"notes": ["The plasma frequency is 4.48 eV along a, 2.50 along c and 1.98 along b, with a root mean square of 3.18. On their own k-mesh, these sums have 0.32 states per eV and atom at the Fermi level.", "The resistivity times λ is 17.1 × 10⁻¹⁶ Ω m² along a, 34.0 along c and 48.4 along b, with a harmonic mean of 27.6."]}, "run_times": {"this_property": ["r²SCAN single point with band energies, 10 runs (18 atoms, 120 k-points): from 12 s (bands at 50 k-points) to 51 s (bands at 909 k-points) on 16 vCPUs (AMD EPYC), summing to 4.8 min.", "BoltzTraP2, band interpolation and Boltzmann transport, 5 runs (18 atoms, 7 bands): from 3 s (50 irreducible k-points) to 17 s (1,818 irreducible k-points) on 4 vCPUs (Intel Xeon), summing to 31 s.", "Together these used 78 vCPU-minutes."]}}